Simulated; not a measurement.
{"formula": "Cs2NaCo(CN)6", "space_group": "P2_1/c", "property": "electronic permittivity and Born charges", "method": {"name": "HSE06 perturbation theory, with the ions held, on the structure from r²SCAN", "program": "dft", "known_error": "In our tests of HSE06 on 19 crystals without moments, the electronic permittivity was typically 2% from the measured one, and at worst 35% too low."}, "notes": ["The indices and the reflectance, at normal incidence, hold well below the gap and above the vibrations, and the polarisability is by Clausius and Mossotti's relation. A single permittivity is a mean over directions, and the single index and the reflectance follow from the mean electronic permittivity. The principal indices are listed lowest first, and the birefringence is their spread.", "Tensors have x along a and y in the plane of a and b, and a Born tensor is that of the atom at its site's listed position, with a row for each direction of the field. An element's sites are numbered in the structure's order.", "The structure's stability wasn't tested in HSE06.", "The remaining notes are on the crystal's structure and ground state.", "The gap in r²SCAN is typically 20 to 30% too narrow, by our tests.", "r²SCAN puts the magnetic metals Cr, Fe and Co too low in energy beside many of their compounds, so this crystal's energy above the hull may be too high."], "values": {"electronic_permittivity": 2.4, "refractive_index": 1.55, "principal_refractive_indices": [1.547, 1.549, 1.554], "birefringence": 0.007, "reflectance_below_the_gap": 0.047, "electronic_polarisability_Å3_per_formula_unit": 23.5, "electronic_permittivity_tensor": [[2.4, 0, 0.01], [0, 2.4, 0], [0.01, 0, 2.41]], "born_charges_e": [{"site": "Cs", "mean": 1.26, "tensor": [[1.26, 0.06, 0.04], [0.07, 1.25, 0.03], [-0.03, 0.06, 1.27]]}, {"site": "Na", "mean": 1.33, "tensor": [[1.3, 0.09, -0.11], [-0.09, 1.34, 0.02], [0.09, 0.03, 1.33]]}, {"site": "Co", "mean": -0.56, "tensor": [[-0.56, 0.01, 0.01], [-0.03, -0.55, 0.04], [-0.02, 0, -0.56]]}, {"site": "C1", "mean": 0.33, "tensor": [[0.49, -0.24, 0.06], [-0.22, 0.32, -0.04], [0.07, -0.04, 0.17]]}, {"site": "C2", "mean": 0.34, "tensor": [[0.34, -0.24, 0.03], [-0.24, 0.51, -0.06], [0.04, -0.08, 0.18]]}, {"site": "C3", "mean": 0.34, "tensor": [[0.18, 0.02, -0.1], [0.02, 0.17, -0.07], [-0.09, -0.02, 0.66]]}, {"site": "N1", "mean": -0.87, "tensor": [[-1.08, 0.27, -0.05], [0.26, -0.84, 0.06], [-0.08, 0.05, -0.7]]}, {"site": "N2", "mean": -0.9, "tensor": [[-0.85, -0.28, -0.08], [-0.27, -1.13, -0.14], [-0.09, -0.11, -0.71]]}, {"site": "N3", "mean": -0.88, "tensor": [[-0.72, 0, 0.14], [0.04, -0.67, 0.07], [0.14, 0.06, -1.26]]}]}, "structure": {"cell": {"a": 7.474, "b": 7.702, "c": 13.078, "beta": 124.71}, "sites": [["Cs", "4e", 0.2366, 0.0492, 0.75], ["Na", "2a", 0, 0, 0], ["Co", "2d", 0.5, 0, 0.5], ["C", "4e", 0.2778, 0.1418, 0.479], ["C", "4e", 0.3338, 0.6976, 0.9757], ["C", "4e", 0.3737, 0.0084, 0.3288], ["N", "4e", 0.1388, 0.2295, 0.465], ["N", "4e", 0.2299, 0.6796, 0.4593], ["N", "4e", 0.2956, 0.0158, 0.2225]], "relaxed_in": "r²SCAN", "starting_structure": "a calculated one from the Materials Project"}, "ground_state": {"method": "r²SCAN", "program": "dft", "energy_above_hull_meV_per_atom": 27, "magnetic_order": "none"}, "run_times": {"this_property": ["HSE06 single point (32 atoms, 4 k-points): 17 s on 16 vCPUs (Intel Xeon).", "HSE06 DFPT permittivity and Born charges with their ground state (32 atoms, 4 k-points, further k-points of its own for the field's response): 2.6 min on 16 vCPUs (Intel Xeon).", "Together these used 46 vCPU-minutes."]}}